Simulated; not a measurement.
{"formula": "CoAl2Se4", "space_group": "R-3m", "property": "magnetic ordering temperature, exchange couplings and magnons", "method": {"name": "r²SCAN linear response, with a classical Monte Carlo", "program": "The DFT code and UppASD 6.0.2"}, "notes": ["These values belong to the calculated collinear order, which may well not be the real one, and another order would have others.", "The spins are turned slightly, with all the electrons free to relax, and the energy is mapped on E = −Σ J e·e over pairs of unit vectors, so a positive J favours parallel spins.", "The model leaves out anisotropy, which can hold a collinear order against a small gain.", "The Curie–Weiss temperature is much rougher than an ordering temperature, and can have the wrong sign where couplings compete.", "A coupling's neighbours are the number of such pairs that an atom of its first site has, on average.", "With the same couplings, quantum spins S would have mean-field and Curie–Weiss temperatures (S + 1)/S times as large as these classical ones.", "The remaining notes are on the crystal's structure and ground state.", "Without a U, the gap in r²SCAN+rVV10 of a compound with moments on an open d shell can be several times too narrow.", "r²SCAN+rVV10 can choose the wrong magnetic order, or give one to a crystal that really has none.", "r²SCAN puts the magnetic metals Cr, Fe and Co too low in energy beside many of their compounds, so this crystal's energy above the hull may be too high."], "caution": "Some of these results are doubtful; see the notes after them.", "values": {"neel_temperature_K": null, "mean_field_temperature_K": null, "curie_weiss_temperature_K": -147, "model_keeps_the_order": false, "magnon_bandwidth_meV": null, "mean_spins_with_what_they_induce_μB": {"Co": 2.92}, "chief_couplings": [{"pair": "Co–Co", "distance_Å": 3.8, "neighbours": 2, "spins": "opposed", "J_meV": -4.32}, {"pair": "Co–Co", "distance_Å": 3.8, "neighbours": 4, "spins": "half opposed", "J_meV": -0.8}, {"pair": "Co–Co", "distance_Å": 6.57, "neighbours": 2, "spins": "parallel", "J_meV": -1.73}, {"pair": "Co–Co", "distance_Å": 6.57, "neighbours": 4, "spins": "half opposed", "J_meV": -0.67}, {"pair": "Co–Co", "distance_Å": 7.59, "neighbours": 6, "spins": "67% opposed", "J_meV": -3.3}]}, "structure": {"cell": {"a": 3.796, "c": 38.435}, "sites": [["Co", "3a", 0, 0, 0], ["Al", "6c", 0, 0, 0.2388], ["Se", "6c", 0, 0, 0.1229], ["Se", "6c", 0, 0, 0.2989]], "relaxed_in": "r²SCAN+rVV10", "starting_structure": "a calculated one from the Alexandria database"}, "ground_state": {"method": "r²SCAN+rVV10", "program": "dft", "energy_above_hull_meV_per_atom": 42, "magnetic_order": "antiferromagnetic", "kind_of_order_is_decided_in_this_method": false}, "notes_on_the_results": {"notes": ["In this calculation it is an insulator.", "All of one atom's couplings add up to: Co +11.4 meV. In such a sum each counts as positive where it favours this order. The model fades them out between 7 and 14 Å, and each sum is of the faded ones, though the chief couplings are given whole. Pairs that the crystal's symmetry relates have different couplings in this order, which no Heisenberg model on a rigid lattice would give. One cause may be that the order strains the cell, so that the pairs' lengths differ from those listed by up to 0.03 Å. The couplings are therefore averaged, and then add up to: Co +8.42 meV. In the model, parallel spins lie 23 meV per spin above this order, with the structure held.", "Cooled in UppASD, the model ends in a spiral or canted state, 1.1 meV per spin below this order. That gain is 21.3% of the cooled state's energy. In that state the Co–Co pairs at 3.80 Å that are opposed in this order have a mean cosine of −0.16, and the Co–Co pairs at 7.59 Å that are parallel in this order have a mean cosine of 0.00. That is for the averaged couplings. With those that were calculated, a small turn lowers this order's energy.", "In a classical Monte Carlo (UppASD) the cooled state orders at 14 K, against 41 K in mean field. Since that state isn't the collinear order that was calculated, neither of its temperatures is given as a value. Couplings from small turns may not hold so far from the calculated order, so they suggest only that turning some spins would lower it. In one direction its order has next to no stiffness, since its layers or chains are hardly coupled or since couplings cancel, and a lone layer or chain of such spins never quite orders. So the Monte Carlo's figure is only an estimate: the temperature at which the order spreads across the finite sample that was simulated, or across one of its layers. Whether and where the real crystal orders would depend on its anisotropy and on quantum fluctuations, which are left out.", "The response is on a k-mesh of 60 points, with a smearing of 0.05 eV.", "The remaining notes are on the crystal's structure and ground state.", "The magnetic order is undecided, since the states that were compared may fill their orbitals differently.", "In its magnetic order, a distortion strains the crystal by up to 0.5% and shifts atoms by up to 0.02 Å, which is averaged out in the structure that is given."]}, "run_times": {"this_property": ["r²SCAN single point (28 atoms, 24 k-points, spin-polarised, light settings): 18 s on 16 vCPUs (AMD EPYC).", "r²SCAN single point with exchange couplings (28 atoms, 60 k-points, spin-polarised): 4.5 min on 16 vCPUs (Intel Xeon).", "UppASD, classical Heisenberg Monte Carlo temperature scan with the model's ground state (4 spins and 132 couplings per cell, supercells of some thousands of spins): 4.3 min on 2 vCPUs (AMD EPYC).", "Together these used 85 vCPU-minutes."]}}